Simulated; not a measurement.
{"material": "amorphous Al₃₂Ta₇Te₆₁ oxide", "nominal_atomic_percent": {"Al": 11.13, "O": 65.22, "Ta": 2.43, "Te": 21.22}, "how_its_cells_were_made": "The learned potential PET-MAD-S 1.6 cooled 6 melts of about 102 atoms (starting temperature 3200 to 4000 K) at 70 to 89 K/ps, with its pressure corrected to DFT's, to 45% of their starting temperature, and then to 300 K in a few ps. VASP, in r²SCAN+rVV10 without spin, then relaxed each glass's atoms and volume at 0 K. Springs kept the hot anions from pairing. So fast a quench leaves more disorder than a real glass has, and the composition may really crystallise or unmix.", "cell": "Number 4 of 6. One cell's values scatter about the glass's.", "atoms_in_the_cell": {"Al": 12, "O": 67, "Ta": 2, "Te": 22}, "structure": {"method": "A learned potential's quench, last relaxed in r²SCAN+rVV10 by our DFT code.", "cubic_cell_side_angstrom": 11.466, "positions_angstrom": {"Al": [[7.61, 1.64, 0.88], [10.96, 7.3, 5.49], [4.15, 6.78, 1.91], [9.79, 9.16, 7.9], [6.19, 7.91, 6.07], [9.84, 10.25, 5.21], [6.88, 10.19, 4.18], [1.3, 11.26, 5.91], [0.67, 2.91, 0.85], [4.77, 1.75, 9.11], [9.34, 3.68, 6.13], [5.98, 10.55, 1.1]], "O": [[3.1, 2.17, 8.57], [9.86, 6.05, 4.76], [9.53, 7.47, 8.54], [6.01, 0.84, 0.87], [8.34, 9.84, 8.87], [10.9, 3.35, 5.16], [1.13, 0.25, 7.69], [3.32, 0.66, 3.06], [0.41, 2.78, 8.97], [0.31, 5.52, 9.5], [5.76, 0.35, 8.57], [7.84, 5.47, 9.61], [9.16, 9.04, 11.46], [5.37, 11.08, 4.2], [3.54, 7.88, 8.31], [5.54, 7.57, 2.56], [10.2, 9.39, 3.63], [11.22, 0.01, 5.01], [1.25, 9.51, 6.54], [4.25, 8.35, 10.84], [5.42, 6.26, 9.63], [3.92, 0.54, 10.58], [7.68, 5.8, 3.02], [9.77, 10.86, 7.07], [6.95, 8.4, 4.53], [4.78, 6.86, 5.99], [4.28, 10.22, 1.52], [4.99, 2.84, 10.61], [9.52, 1.57, 3.53], [5.92, 2.99, 5.2], [6.95, 9.9, 2.41], [1.56, 10.14, 3.29], [0.78, 4.69, 0.91], [3.01, 11.13, 5.31], [1.58, 1.64, 5.24], [9.33, 1.2, 9.19], [4.56, 5.74, 0.58], [11.17, 9.54, 8.93], [2.71, 5.62, 7.92], [1.79, 7.87, 10.63], [5.76, 2.8, 8.02], [3.54, 5.84, 3.22], [0.43, 6.58, 6.83], [8.39, 3.76, 4.58], [2.81, 7.92, 1.67], [6.6, 9.94, 11.06], [7.42, 2.67, 2.31], [7.13, 7.01, 0.44], [11.28, 10.52, 1.16], [0.55, 2.37, 2.54], [7.27, 7.0, 7.07], [3.09, 3.21, 3.54], [10.74, 2.22, 11.43], [8.23, 10.91, 4.94], [2.09, 2.39, 11.38], [9.69, 4.74, 0.02], [10.01, 4.78, 7.41], [8.69, 0.25, 0.97], [2.61, 5.07, 5.56], [7.72, 4.33, 6.96], [10.02, 8.64, 6.15], [10.28, 6.52, 1.96], [8.0, 2.69, 11.03], [5.82, 9.52, 6.7], [9.09, 1.97, 6.49], [3.5, 10.67, 7.89], [0.71, 7.59, 4.24]], "Ta": [[11.25, 1.83, 4.15], [8.51, 6.01, 8.02]], "Te": [[9.47, 5.16, 3.14], [4.15, 1.81, 0.47], [8.43, 0.6, 7.63], [2.75, 9.17, 0.26], [11.08, 5.98, 0.14], [0.29, 8.82, 2.78], [2.96, 6.93, 6.51], [7.68, 2.06, 4.07], [7.37, 7.77, 2.54], [3.41, 6.72, 9.88], [5.83, 4.09, 6.7], [1.61, 1.48, 9.46], [10.0, 10.88, 11.38], [2.13, 4.83, 3.77], [6.28, 5.44, 11.14], [3.44, 1.61, 4.74], [9.61, 3.06, 10.14], [5.14, 10.04, 8.41], [0.64, 4.89, 7.77], [1.48, 9.88, 8.38], [7.7, 8.66, 10.26], [3.69, 10.23, 3.6]]}}, "density": {"method": "The volume that VASP's r²SCAN+rVV10 gave after the learned potential's quench.", "known_error": "It was 4% from the measured density (root mean square) in 45 oxide glasses and dense films.", "g_per_cm3": 5.03}, "thermal_conductivity": {"method": "Calculated by the harmonic theory of Allen and Feldman, in r²SCAN+rVV10 without spin, by our plane-wave PAW DFT code. That relaxed the cell's atoms again at its volume, to 0.003 eV/Å, and found its force constants by perturbation theory, at 500 eV and Γ. They were interpolated to 4×4×4 wavevectors, with the long-ranged forces of the Born charges. A mode's diffusivity sums its couplings to the others by the heat flux, and we gave that sum's delta function a Gaussian's standard deviation of 1 meV, which is four spacings of the lower half of the modes. The modes have Bose–Einstein statistics, and the structure is frozen at every temperature. Anharmonicity, the long free paths of sound waves, any electrons' heat and a film's interfaces are left out.", "known_error": "It usually reads low, and it failed its check on films. For about 55 bulk oxide glasses at room temperature, it gave a median 0.8 of the measured value, and 0.65 to 1.1 for eight in ten. About a quarter of those were measured as diffusivities, which we multiplied by our own heat capacities. For 19 oxide and nitride films the median was 0.8 too, but that range was 0.5 to 1.6, and it predicted the changes between one laboratory's films no better than assuming none. In–Zn and In–Ga–Zn oxides read 0.45 to 0.75, and no oxide of Hf or Zr could be checked. Other temperatures are nearly unchecked, and the cold values can be much lower still, as Si₃N₄'s was at 100 K.", "at_300_k_w_per_m_k": 0.56, "along_x_y_and_z_at_300_k_w_per_m_k": [0.566, 0.517, 0.595], "by_temperature_w_per_m_k": {"100 K": 0.308, "150 K": 0.406, "200 K": 0.474, "250 K": 0.524, "300 K": 0.56, "400 K": 0.607, "500 K": 0.634, "600 K": 0.65}}, "dielectric_response": {"method": "Perturbation theory in r²SCAN+rVV10 by our DFT code, on a shifted 2×2×2 mesh, with the ions' part from the harmonic modes at Γ. One soft mode can dominate that part in a cell.", "known_error": "These weren't themselves checked against measurements. In 356 oxide cells both constants were a median 2% above those of a method in VASP, whose static constant erred by about 25% against measured oxides. That one was 1.6 to 1.8 times too high for five of nine films with much La or Zr, and only 0.4 to 0.6 of the four highest measured constants, those of Nb₂O₅, SrTa₂O₆, LaLuO₃ and a bismuth borate.", "electronic_dielectric_constant": 3.88, "static_dielectric_constant": 16.0, "mean_born_charges_e": {"Al": 3.13, "O": -2.05, "Ta": 4.98, "Te": 4.08}}, "run_times": ["r²SCAN+rVV10 relaxation, perturbation theory with a field and Allen–Feldman sums in our DFT code (103 atoms): 642 s on 16 vCPUs (AMD EPYC)."]}